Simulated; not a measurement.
{"formula": "CsScP2SeS6", "space_group": "C2", "property": "electric field gradients and quadrupole couplings", "method": {"name": "r²SCAN+rVV10", "program": "dft", "known_error": "In our tests on 74 crystals, 83 quadrupole couplings of various elements lay typically 10% from the measured ones, and within 25% four times in five, though small ones can be far off."}, "notes": ["The gradients are for atoms at rest. Vzz is the tensor's principal value of largest size. A coupling is the size of eQVzz/h, for the isotope's tabulated quadrupole moment Q (Stone, IAEA, INDC(NDS)-0833, 2021). A site's number counts its element's sites in the structure's order.", "The remaining notes are on the crystal's structure and ground state.", "The gap in r²SCAN+rVV10 is typically 20 to 30% too narrow, by our tests."], "structure": {"cell": {"a": 8.87, "b": 9.743, "c": 6.793, "beta": 97.7}, "sites": [["Cs", "2a", 0, 0, 0], ["Sc", "2b", 0, 0.6196, 0.5], ["P", "4c", 0.1994, 0.266, 0.5906], ["Se", "2b", 0, 0.1184, 0.5], ["S", "4c", 0.1285, 0.4297, 0.7348], ["S", "4c", 0.1611, 0.6499, 0.2148], ["S", "4c", 0.1988, 0.7973, 0.6542]], "relaxed_in": "r²SCAN+rVV10", "starting_structure": "a calculated one from the Open Quantum Materials Database"}, "values": {"sites": {"Cs": {"Vzz_1e21_V_per_m2": 5.19, "asymmetry": 0.77, "isotope": "133Cs", "quadrupole_coupling_size_MHz": 0.43, "highest_NQR_line_MHz": 0.086}, "Sc": {"Vzz_1e21_V_per_m2": -0.94, "asymmetry": 0.65, "Vzz_axis": "at 27° to its shortest bond (to S)", "isotope": "45Sc", "quadrupole_coupling_size_MHz": 4.99, "highest_NQR_line_MHz": 1.02}, "P": {"Vzz_1e21_V_per_m2": 2.5, "asymmetry": 0.21}, "Se": {"Vzz_1e21_V_per_m2": -49.4, "asymmetry": 0.39}, "S1": {"Vzz_1e21_V_per_m2": 18.7, "asymmetry": 0.12, "isotope": "33S", "quadrupole_coupling_size_MHz": 31.4, "highest_NQR_line_MHz": 15.8}, "S2": {"Vzz_1e21_V_per_m2": 17.5, "asymmetry": 0.05, "isotope": "33S", "quadrupole_coupling_size_MHz": 29.4, "highest_NQR_line_MHz": 14.7}, "S3": {"Vzz_1e21_V_per_m2": 17.9, "asymmetry": 0.19, "isotope": "33S", "quadrupole_coupling_size_MHz": 30.1, "highest_NQR_line_MHz": 15.1}}}, "ground_state": {"method": "r²SCAN+rVV10", "program": "dft", "energy_above_hull_meV_per_atom": 0, "magnetic_order": "none"}, "run_times": {"this_property": ["r²SCAN+rVV10 single point with electric field gradients (11 atoms, 150 k-points): 8 s on 16 vCPUs (AMD EPYC)."]}}